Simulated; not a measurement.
{"formula": "KLi2VO4", "space_group": "I-42m", "property": "band gap", "method": {"name": "HSE06, without phonons or spin–orbit coupling, but for the values that name the coupling", "program": "dft"}, "notes": ["Coordinates of k are in the reciprocal axes of the conventional cell."], "values": {"band_gap_eV": 5.49, "gap_type": "indirect, but nearly direct", "valence_top_at": "zone-boundary point k = (0.5, 0.5, 0)", "conduction_bottom_at": "zone-boundary point k = (0, 0, 1)", "least_direct_gap_eV": 5.51, "least_direct_gap_at": "zone-boundary point k = (0, 0, 1)", "band_gap_with_spin_orbit_eV": 5.49}, "structure": {"cell": {"a": 5.304, "c": 7.069}, "sites": [["K", "2a", 0, 0, 0], ["Li", "4d", 0, 0.5, 0.25], ["V", "2b", 0, 0, 0.5], ["O", "8i", 0.1843, 0.1843, 0.3561]], "relaxed_in": "r²SCAN", "starting_structure": "a calculated one from the Alexandria database"}, "ground_state": {"method": "r²SCAN", "program": "dft", "energy_above_hull_meV_per_atom": 48, "band_gap_eV": 4.2, "magnetic_order": "none"}, "notes_on_the_results": {"notes": ["Spin–orbit coupling doesn't change the gap in r²SCAN on this structure, and so is taken not to change HSE06's."], "on_the_method": {"known_error": "In our tests on 35 oxides of early transition metals to which it gave over 4 eV, HSE06's gap was always wider than the measured one, mostly an edge of absorption, by 1.0 eV on average."}}, "run_times": {"this_property": ["HSE06 single point with band energies (8 atoms, 75 k-points, bands at 4 k-points): 12 s on 16 vCPUs (Intel Xeon).", "r²SCAN+SOC single point with band energies (8 atoms, 5×5×5 k-mesh, with a search for the band edges over many further k-points): 8 s on 16 vCPUs (Intel Xeon).", "Together these used 5.3 vCPU-minutes.", "Of these, the runs added for a study of the band edges with spin–orbit coupling (methods run: r²SCAN+SOC) used 2.1 vCPU-minutes.", "A calculation may also rest on runs that weren't added for it."]}}